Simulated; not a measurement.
{"formula": "Rb2Pb2AsP", "space_group": "P3m1", "property": "relaxed structure and formation energy", "method": {"name": "r²SCAN+rVV10", "program": "our DFT code"}, "notes": ["A learned potential took the relaxation's first steps, and DFT finished it. No distortion of lower symmetry was looked for, except any that an order of spins or orbitals brings, so the crystal may be unstable against one.", "The values with spin–orbit coupling rest on a further run, with no atom moved. All the others leave it out. In our tests on six compounds, our DFT code and VASP differed by 0.01 eV per atom on average in the coupling's effect on the formation energy.", "The hull is built from a list of measured and predicted phases of these elements, in the same method. Most of those were relaxed by a learned potential and then loosely by DFT, which in a few left the potential's cell as it was.", "Without spin–orbit coupling, which lowers free atoms of Tl, Pb, Bi and Po, the cohesive energy is too high.", "A label such as Rb1 counts that element's sites, in the structure's order.", "The formation energy is relative to bcc Rb, fcc Pb, grey As and black P (measured enthalpies usually start from red P or else from white P, which lies higher).", "Our list of phases has no other structure of this formula, so none was compared.", "Without spin–orbit coupling, the gap in r²SCAN+rVV10 of a compound of Pb, Bi or Po can be far wider than the real one, as it is in PbTe and Bi₂Te₃.", "With spin–orbit coupling a gap in r²SCAN+rVV10 is usually too narrow, so it needn't be nearer the real one than the gap without."], "caution": "Some of these results are doubtful; see the notes after them.", "values": {"formation_energy_eV_per_atom": -0.415, "energy_above_hull_meV_per_atom": 15, "cohesive_energy_eV_per_atom": 2.83, "band_gap_eV": 0.63, "gap_is_direct": false, "least_direct_gap_eV": 0.8, "density_g_per_cm3": 5.68, "volume_Å3_per_atom": 33.67, "magnetic_order": "none", "formation_energy_with_spin_orbit_eV_per_atom": -0.397, "band_gap_with_spin_orbit_eV": 0.45, "least_direct_gap_with_spin_orbit_eV": 0.55, "dimensions_of_bonding": 3, "is_polar": true, "nearest_neighbours_Å": {"Pb–P": 2.76, "Pb–As": 2.8, "Rb–P": 3.3, "Rb–As": 3.34}, "neighbours": {"Rb1": "3 P at 3.30 Å [RbP₃, with angles of 80°]", "Rb2": "3 As at 3.34 Å [RbAs₃, with angles of 79°]", "Pb1": "3 P at 2.76 Å [PbP₃ trigonal pyramid]", "Pb2": "3 As at 2.80 Å [PbAs₃ trigonal pyramid]", "As": "3 Pb at 2.80 Å and 3 Rb at 3.34 Å [AsPb₃Rb₃ octahedron, angles 79 to 98°]", "P": "3 Pb at 2.76 Å and 3 Rb at 3.30 Å [PPb₃Rb₃ octahedron, angles 80 to 100°]"}, "shortest_distances_of_other_pairs_Å": {"Rb–Pb": 3.8}, "lowest_mixture_of_other_formulas": [{"formula": "RbPbAs", "space_group": "P6_3mc", "share_of_atoms": 0.5, "formation_energy_eV_per_atom": -0.453, "structure_is_from": "Alexandria"}, {"formula": "Rb2P3", "space_group": "Fmmm", "share_of_atoms": 0.278, "formation_energy_eV_per_atom": -0.567, "structure_is_from": "the Materials Project"}, {"formula": "Rb4Pb9", "space_group": "P2_1/m", "share_of_atoms": 0.181, "formation_energy_eV_per_atom": -0.254, "structure_is_from": "the Materials Project"}, {"formula": "Pb", "share_of_atoms": 0.042}], "energy_above_that_mixture_meV_per_atom": 15}, "structure": {"cell": {"a": 4.242, "c": 12.967}, "sites": [["Rb", "1a", 0, 0, 0], ["Rb", "1b", "1/3", "2/3", 0.4932], ["Pb", "1c", "2/3", "1/3", 0.269], ["Pb", "1c", "2/3", "1/3", 0.7743], ["As", "1a", 0, 0, 0.6688], ["P", "1b", "1/3", "2/3", 0.1707]], "relaxed_in": "r²SCAN+rVV10", "before_relaxation": {"source": "a calculated one from the Open Quantum Materials Database", "space_group": "P3m1", "cell": {"a": 4.322, "c": 13.233}, "sites": [["Rb", "1a", 0, 0, 0], ["Rb", "1b", "1/3", "2/3", 0.4919], ["Pb", "1c", "2/3", "1/3", 0.2631], ["Pb", "1c", "2/3", "1/3", 0.769], ["As", "1a", 0, 0, 0.6648], ["P", "1b", "1/3", "2/3", 0.1665]]}}, "notes_on_the_results": {"notes": ["With a gap as narrow as this crystal's, r²SCAN+rVV10 can put the wrong valley lowest, as it does in Ge.", "Through its 3 P, Pb1 shares corners with 6 Pb (Pb–P–Pb 100°). Through its 3 As, Pb2 shares corners with 6 Pb (Pb–As–Pb 98°). That count leaves out Rb.", "The strongest bonds, judged by their lengths, form a three-dimensional network only if contacts that aren't among the listed neighbours are counted too, of which the shortest is Rb–Pb at 3.80 Å.", "No moments survive from a start with parallel spins.", "The band gap is indirect, from a point near k = (0.06, 0.04, 0) to Γ. At their nearest, the two edges' k-points lie 0.15 Å⁻¹ apart. The least direct gap lies at a point near k = (0.03, 0, 0). Here k is in the reciprocal axes of the conventional cell.", "Spin–orbit coupling changes the gap by at most a third, and on average narrows the direct gaps by under a third of the least one, so the bands are taken not to be inverted by it."], "on_the_method": {"known_error": "On compounds with a large volume per atom in our tests, it missed measured formation enthalpies by 0.06 eV per atom and volumes by 1.7% on average. Its competing phases and elements may have used any of our builds. Put on one zero, their energies agreed within 0.13 meV per atom in nine of ten, but about one magnetic run in fifty ended in another state."}}, "run_times": {"relaxation_and_ground_state": ["The learned potential PET-MAD, first guess at the structure, which DFT may not use (6 atoms): 11 s on 4 vCPUs (Intel Xeon).", "Our DFT code, r²SCAN+rVV10 single point, 3 runs (6 atoms): from 11 s (225 k-points) to 15 s (54 k-points, spin-polarised) on 4 vCPUs (Intel Xeon), summing to 38 s.", "Our DFT code, r²SCAN+rVV10 relaxation (6 atoms, 144 k-points, 5 steps): 18 s on 4 vCPUs (Intel Xeon).", "Our DFT code, r²SCAN+rVV10 single point with band energies (6 atoms, 144 k-points, bands at 123 k-points): 11 s on 16 vCPUs (Intel Xeon).", "Our DFT code, r²SCAN+rVV10 single point with band energies, 3 runs (6 atoms, 144 k-points): from 11 s (bands at 21 k-points) to 20 s (bands at 42 k-points) on 4 vCPUs (Intel Xeon), summing to 48 s.", "Our DFT code, r²SCAN+rVV10+SOC single point with band energies, 2 runs (6 atoms, 72 k-points): 8 s (bands at 11 k-points) and 10 s (with a search for the band edges over many further k-points) on 16 vCPUs (Intel Xeon).", "Together these used 15 vCPU-minutes."]}}